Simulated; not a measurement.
{"formula": "CaTa4O11", "space_group": "P6_322", "property": "band gap's change with temperature", "method": {"name": "the non-adiabatic theory of Allen, Heine and Cardona, with r²SCAN's electrons and harmonic phonons from displaced atoms in a supercell, and a learned potential's thermal expansion", "program": "VASP 6.6.1, with our DFT code for the Born charges, the electronic permittivity and the expansion's effect on the gap; UPET 0.3.1 for the learned potentials; phonopy 4.13.0 to test the phonons; and our own scripts for the force constants, the longest polar waves, Fröhlich's estimate and the expansion", "known_error": "In our tests on tetrahedral group IV, III–V and II–VI semiconductors, 12 slopes near 300 K were typically 12% off measurement, mostly too gentle, and 15 zero-point shifts 40% off (most against the values in Miglio et al., arXiv:2011.12765), mostly too large in size, but other crystals may err far more: in LiH the method missed nearly all of the gap's measured fall from 0 to 300 K."}, "notes": ["Each shift, and each change of the cell, is from the static crystal, whose atoms are at rest. A band edge's shift is positive upward in energy. The edges' wave vectors are the ground state's, and a real or warm crystal may order its valleys otherwise. Excitons, spin–orbit coupling and the phonons' anharmonicity are left out.", "The thermal expansion is by the quasi-harmonic approximation to first order, in the learned potential PET-OMAD, on a structure that the potential relaxed and DFT didn't. Its strains are put on the cell that is given, and DFT gives their effect on the gap.", "Such potentials' expansions are typically 10 to 20% off measurement, and sometimes far more, and they often err on which axis expands more.", "The phonons were calculated in one supercell, of 96 atoms and with one wave vector for its electrons, and interpolated to a mesh of 12×12×8, with a correction for longer polar waves.", "A broadening of the levels by 20 meV leaves the polar phonons' part of the slope unsure by about 20%, and usually too steep.", "The interpolation has the atoms' dipoles but not their quadrupoles, which overstates the piezoelectric coupling to sound, and can steepen the gap's fall by a few hundredths of a meV/K.", "With Ta, spin–orbit coupling can change an edge and its shift.", "Fröhlich's binding, αħω, is what the field of the polar phonons alone would give a carrier at its band edge, and is only for comparison. Its mass is the square of the mean of √m over directions and over the edge's bands, a polar phonon's energy from the edge.", "A band edge's k is in the reciprocal vectors of the cell that is given.", "The gap at 300 K is the ground state's gap without spin–orbit coupling plus the shift, so it has that gap's error.", "The remaining notes are on the crystal's structure and ground state.", "In a wide-gap oxide of Ti, V, Nb, Ta, Mo or W, the gap in r²SCAN is typically 0 to 15% below the measured edge of absorption, by our tests.", "With spin–orbit coupling a gap in r²SCAN is usually too narrow, so it needn't be nearer the real one than the gap without."], "caution": "Some of these results are doubtful; see the notes after them.", "values": {"slope_at_300_K_meV_per_K": -0.63, "zero_point_shift_meV": -596, "shift_at_300_K_meV": -702, "change_from_0_to_300_K_meV": -106, "band_gap_at_300_K_in_r²SCAN_eV": 3.39, "by_vibrations_at_a_fixed_lattice": {"slope_at_300_K_meV_per_K": -0.57, "zero_point_shift_meV": -575, "shift_at_300_K_meV": -670}, "by_thermal_expansion": {"slope_at_300_K_meV_per_K": -0.06, "zero_point_shift_meV": -21, "shift_at_300_K_meV": -32}, "valence_edge_at_a_fixed_lattice": {"at": "A", "slope_at_300_K_meV_per_K": 0.39, "zero_point_shift_meV": 285, "shift_at_300_K_meV": 349}, "conduction_edge_at_a_fixed_lattice": {"at": "a point near k = (0.32, 0.32, 0.2)", "slope_at_300_K_meV_per_K": -0.18, "zero_point_shift_meV": -290, "shift_at_300_K_meV": -322}, "frohlich_coupling": {"hole": 4.3, "electron": 5.8}, "frohlich_binding_meV": {"hole": 350, "electron": 456}, "frohlich_mass_m_e": {"hole": 3.2, "electron": 5.6}, "mean_electronic_permittivity": 4.7, "mean_static_permittivity": 34.0, "mean_polar_phonon_meV": 80, "mean_phonon_meV": 47, "rms_displacement_along_one_axis_pm": {"O": {"0 K": 5.5, "300 K": 8.2}, "Ca": {"0 K": 5.1, "300 K": 9.0}, "Ta": {"0 K": 2.7, "300 K": 6.1}}, "volume_change_in_a_learned_potential_percent": {"0 K": 0.56, "300 K": 0.8}, "axes_change_at_300_K_in_a_learned_potential_percent": {"a": 0.4, "c": 0.01}}, "measured": ["Measured: band gap 4.4 eV (powder).", "Measured: band gap 4.5 eV (optical transmission).", "Measured: static permittivity 30 (in the basal plane, LCR meter).", "Measured: static permittivity 52.3 (along c, LCR meter)."], "structure": {"cell": {"a": 6.222, "c": 12.287}, "sites": [["Ca", "2c", "1/3", "2/3", 0.25], ["Ta", "2d", "1/3", "2/3", 0.75], ["Ta", "6g", 0.6414, 0, 0], ["O", "4f", "1/3", "2/3", 0.034], ["O", "6g", 0.2457, 0, 0], ["O", "12i", 0.0545, 0.4343, 0.6557]], "relaxed_in": "r²SCAN", "starting_structure": "a measured one from the Crystallography Open Database"}, "ground_state": {"method": "r²SCAN", "program": "our DFT code", "energy_above_hull_meV_per_atom": 0, "band_gap_eV": 4.09, "band_gap_with_spin_orbit_eV": 3.88, "magnetic_order": "none"}, "notes_on_the_results": {"notes": ["A second learned potential, PET-MAD, gives its own expansion, likewise of a structure that it relaxed, which moves the gap by −23 meV at 0 K and −35 meV at 300 K, with a slope of −0.069 meV/K.", "Halving that mesh moves the shifts at 0 and 300 K by 9 and 5 meV, and the slope by 0.02 meV/K.", "An electron couples so strongly that it may well trap itself, which this theory leaves out.", "In VASP's runs for the vibrations, the gap between the wave vectors of the ground state's edges is 4.09 eV before any shift."]}, "run_times": {"this_property": ["Our DFT code, r²SCAN single point, 8 runs (32 atoms): from 16 s (32 k-points) to 51 s (108 k-points) on 4 vCPUs (AMD EPYC), summing to 5.5 min.", "Our DFT code, r²SCAN DFPT permittivity and Born charges with their ground state (32 atoms, 32 k-points, further k-points of its own for the field's response): 24 s on 16 vCPUs (AMD EPYC).", "The learned potential PET-OMAD, relaxation, and quasi-harmonic phonons in supercells (32-atom unit cell): 1.9 min on 16 vCPUs (Intel Xeon).", "Our DFT code, r²SCAN single point with band energies, 7 runs (32 atoms, 32 k-points, bands at 38 k-points): 13 to 21 s each on 16 vCPUs (AMD EPYC), summing to 1.9 min.", "Our DFT code, r²SCAN single point with band energies (32 atoms, 32 k-points, bands at 1 k-point): 16 s on 4 vCPUs (AMD EPYC).", "The learned potential PET-MAD, relaxation, and quasi-harmonic phonons in supercells (32-atom unit cell): 2.5 min on 16 vCPUs (Intel Xeon)."]}}